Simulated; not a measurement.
{"formula": "Ba3In2O6", "space_group": "I4/mmm", "property": "vacancy", "of": {"defect": "Ba vacancy", "site": ["Ba", "4e", 0, 0, 0.1831], "charge": 0}, "method": {"name": "r²SCAN supercell, relaxed in a fixed cell", "program": "dft", "known_error": "In 25 pure metals the vacancy's energy was 0.3 eV from the measured one on average and up to 1.1 eV off, and five vacancies other than O's in compounds with a gap were 0.2 to 1.1 eV too low; no alloy or metallic compound was checked, and of magnetic compounds only two oxides, whose O vacancies were 0.3 and 0.9 eV too high."}, "notes": ["It is in a supercell of 99 atoms that repeats every 12.6 Å.", "In the compound the chemical potential of Ba is at most its element's, and wherever it is lower, the vacancy costs less by as much.", "Only the neutral defect was calculated, though in a crystal with a gap a charged one may cost less.", "An element's sites are numbered in the order in which the structure lists them.", "The remaining notes are on the crystal's structure and ground state.", "The gap of an oxide of Zn, Cd, In or tetravalent Sn in r²SCAN is often half the real one."], "caution": "Some of these results are doubtful; see the notes after them.", "values": {"formation_energy_with_its_atom_put_in_its_element_eV": 7.99, "the_same_with_no_atom_moved_eV": 9.84, "element_as": "bcc Ba (space group Im-3m)", "change_of_net_moment_muB": 0.0}, "structure": {"cell": {"a": 4.203, "c": 21.653}, "sites": [["Ba", "2a", 0, 0, 0], ["Ba", "4e", 0, 0, 0.1831], ["In", "4e", 0, 0, 0.3977], ["O", "4e", 0, 0, 0.3016], ["O", "8g", 0, 0.5, 0.084]], "relaxed_in": "r²SCAN", "starting_structure": "a measured one from the Crystallography Open Database"}, "ground_state": {"method": "r²SCAN", "program": "dft", "energy_above_hull_meV_per_atom": 0, "magnetic_order": "none"}, "notes_on_the_results": {"notes": ["Of the sites that DFT relaxed, the cheapest is Ba2.", "Relaxing moves the nearest atoms: 9 O by 0.11 to 0.29 Å outwards.", "The crystal's gap in r²SCAN is 1.36 eV, and the vacancy leaves 2.0 holes in the valence band or near it. Electrons or holes crowd the band of so small a cell, and an estimate of that, 0.40 eV, has been taken off the energy. Even so, the vacancy's energy can lie 0.5 eV from a lone one's.", "Many real oxides, nitrides and halides trap a hole on one or two anions beside a cation's vacancy, and a functional without exact exchange tends to spread it. So such a vacancy's empty levels may lie much deeper in the gap, and nothing here shows that it is a shallow acceptor.", "A learned potential (PET-OMat) gave DFT its first guesses, and found no other low minimum by pushing the atoms around this vacancy. Five further starting structures for DFT had a new bond between two of the vacancy's anions. Those gave no clearly lower form. Also relaxed: Ba1 from its first guess, 0.67 eV higher (its largest move is O's 0.26 Å); Ba2 from a starting structure with bonded anions, 1.07 eV higher (its largest move is O's 2.89 Å and its shortest new contact is O–O at 1.51 Å); Ba2 from a starting structure with bonded anions, 1.09 eV higher (its largest move is O's 2.72 Å and its shortest new contact is O–O at 1.52 Å); Ba2 from a starting structure with bonded anions, 1.37 eV higher; Ba1 from a starting structure with bonded anions, 1.74 eV higher; Ba1 from a starting structure with bonded anions, 1.79 eV higher."]}, "run_times": {"this_property": ["The learned potential PET-OMat, relaxations of a supercell with a vacancy (98 atoms, 2 defect positions): 60 s on 16 vCPUs (AMD EPYC).", "r²SCAN relaxation in a fixed cell, 8 runs (9 k-points): from 21 s (98 atoms, 5 steps) to 3.3 min (98 atoms, 14 steps) on 16 vCPUs (AMD EPYC), summing to 13 min.", "r²SCAN single point, 17 runs (98 atoms): from 22 s (9 k-points) to 1.9 min (9 k-points, spin-polarised) on 16 vCPUs (AMD EPYC), summing to 22 min.", "r²SCAN single point, 2 runs (11 atoms): 7 s (81 k-points) and 8 s (144 k-points) on 4 vCPUs (AMD EPYC).", "Together these used 9.6 vCPU-hours.", "Its runs, timed or not, include those on the perfect crystal, but not any shared ones behind its element's energy."]}}